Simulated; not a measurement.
{"material": "amorphous Ba₀.₆La₀.₄O₁.₂ on InGaAs₂", "family": "amorphous insulators on silicon, germanium and other cubic channels", "design": {"channel": "InGaAs2", "host": "Ba", "guest": "La", "share": 0.4, "nitrogen": 0}, "what": "one periodic stack of amorphous Ba₀.₆La₀.₄O₁.₂ and InGaAs₂(001), with two interfaces", "formula": "Ba33Ga24In24La22As40O78", "method": "A stack is periodic, with two abrupt interfaces on InGaAs₂(001), and has no native oxide, interlayer, hydrogen or fixed charge. Both of the channel's faces end in Ga and In. The insulator has just enough extra anions to take the electrons of the faces' cut bonds. The channel is an unstrained, ordered cell of eight atoms, and not a random alloy. The insulator was melted and quenched between the faces by the learned potential PET-MAD, with every mass set to 25 u, under restraints that keep the channel whole, its back bonds free of anions, the anions apart and the film unpolarised. Then r²SCAN relaxed it for up to about eight steps at one k-point, with the channel's inner planes held, and lined up the two sides by the potentials at their atoms. The insulator's edges are medians over 6 cells of the glass alone, which PET-MAD quenched and r²SCAN relaxed. They are from PBE0 with 1/ε∞ of exact exchange, in one snapshot of PET-MAD's zero-point and 300 K vibrations. The channel's edges are HSE06's at r²SCAN's lattice, with the valence edge raised as spin–orbit coupling raises r²SCAN's. The code is our DFT code, but for the channel's lattice and spin–orbit shift and the glass's ε∞, which are VASP's.", "check_against_measurements": {"summary": "This method failed its check, against internal photoemission from one group on 12 channels and photoemission from seven groups on silicon. Between channels, a change in the insulator's conduction edge over the channel's valence edge was 0.68 eV off (root mean square), where 0.5 was allowed and predicting no change gives 0.70. A change of insulator was 0.69 eV off for electrons, against 0.64, and 0.87 for holes, against 0.92. Without silica, both were about twice as far off as predicting no change. Against internal photoemission, the conduction edges of insulators other than silica lay 0.5 eV too low on silicon, on average, and 0.5 eV too high on germanium. Barriers for holes were 0.7 eV too high on average, and Al₂O₃'s and HfO₂'s on silicon 0.9 to 2.3 eV too high. Nine of the alloy channels weren't compared, SiGe among them. The channel's gap, which the barrier for electrons subtracts, is unchecked, as are the density, the permittivity and the bonds.", "properties": {}}, "caveats": ["The potential feels no long-range field, and it sets where the ions near the interface end up, and so the interface's dipole. Melting eight pairs again in r²SCAN moved their mean barriers by up to 0.7 eV, and the standard errors leave that out.", "A stack has a gap if r²SCAN gives it over 0.3 eV at its one k-point. The others are averaged in, and the mean is unsound if they are the majority.", "By our own rule, a cell is partly crystallised if its cations' strongest Bragg peak is over half a perfect crystal's. Glassy ones have 0.15 to 0.4 of it, and some lie between.", "The hybrid's gaps of these glasses can miss those of real films by about 2 eV either way. Silica's is 9.9 eV against a measured 8.9 (Afanas'ev and Stesmans, 2000)."], "this_stack": {"electron_barrier_ev": 1.86, "hole_barrier_ev": 1.733, "r2scan_gap_at_one_k_point_ev": 1.632}, "mean_of_all_stacks": {"electron_barrier_ev": 1.946, "hole_barrier_ev": 1.646, "percent_with_a_gap": 100.0}, "partly_crystallised": false, "strongest_bragg_peak_of_the_cations": 0.202, "mean_atom_of_the_channel_faces": {"bonds_to_insulator_anions": 2.0, "bonds_to_insulator_cations": 0.0, "bonds_along_the_face": 0.0, "share_with_under_four_bonds": 0.0}, "largest_force_left_ev_angstrom": 0.29, "quench_ps": 13.8, "structure_from_learned_potential": {"lattice_angstrom": [[11.782, 0.0, 0.0], [0.0, 11.782, 0.0], [0.0, 0.0, 38.182]], "sites_fractional": [["Ga", 0.9961, 0.9909, 0.3863], ["In", 0.2738, 0.2805, 0.386], ["Ga", 0.9747, 0.5004, 0.3864], ["In", 0.2893, 0.7731, 0.384], ["Ga", 0.4999, 0.9841, 0.386], ["In", 0.7852, 0.2625, 0.3953], ["Ga", 0.5003, 0.4898, 0.3818], ["In", 0.7589, 0.7723, 0.3837], ["As", 0.113, 0.3832, 0.3503], ["As", 0.3852, 0.1253, 0.3502], ["As", 0.12, 0.8681, 0.3484], ["As", 0.3977, 0.629, 0.3454], ["As", 0.626, 0.3577, 0.3511], ["As", 0.8942, 0.1315, 0.3499], ["As", 0.6188, 0.8824, 0.3444], ["As", 0.875, 0.6277, 0.3461], ["Ga", 0.005, 0.2544, 0.3092], ["In", 0.2504, 0.0025, 0.3094], ["Ga", 0.0008, 0.7484, 0.3083], ["In", 0.2507, 0.5033, 0.3094], ["Ga", 0.5021, 0.2468, 0.3098], ["In", 0.7585, 0.0103, 0.3085], ["Ga", 0.5049, 0.7538, 0.3066], ["In", 0.7436, 0.4938, 0.3091], ["As", 0.1151, 0.125, 0.27], ["As", 0.385, 0.375, 0.27], ["As", 0.1151, 0.625, 0.27], ["As", 0.385, 0.875, 0.27], ["As", 0.6151, 0.125, 0.27], ["As", 0.885, 0.375, 0.27], ["As", 0.6151, 0.625, 0.27], ["As", 0.885, 0.875, 0.27], ["Ga", 0.0, 0.0, 0.2314], ["In", 0.25, 0.25, 0.2314], ["Ga", 0.0, 0.5, 0.2314], ["In", 0.25, 0.75, 0.2314], ["Ga", 0.5, 0.0, 0.2314], ["In", 0.75, 0.25, 0.2314], ["Ga", 0.5, 0.5, 0.2314], ["In", 0.75, 0.75, 0.2314], ["As", 0.1151, 0.375, 0.1929], ["As", 0.385, 0.125, 0.1929], ["As", 0.1151, 0.875, 0.1929], ["As", 0.385, 0.625, 0.1929], ["As", 0.6151, 0.375, 0.1929], ["As", 0.885, 0.125, 0.1929], ["As", 0.6151, 0.875, 0.1929], ["As", 0.885, 0.625, 0.1929], ["Ga", 0.0, 0.25, 0.1543], ["In", 0.25, 0.0, 0.1543], ["Ga", 0.0, 0.75, 0.1543], ["In", 0.25, 0.5, 0.1543], ["Ga", 0.5, 0.25, 0.1543], ["In", 0.75, 0.0, 0.1543], ["Ga", 0.5, 0.75, 0.1543], ["In", 0.75, 0.5, 0.1543], ["As", 0.1151, 0.125, 0.1157], ["As", 0.385, 0.375, 0.1157], ["As", 0.1151, 0.625, 0.1157], ["As", 0.385, 0.875, 0.1157], ["As", 0.6151, 0.125, 0.1157], ["As", 0.885, 0.375, 0.1157], ["As", 0.6151, 0.625, 0.1157], ["As", 0.885, 0.875, 0.1157], ["Ga", 0.0006, 0.9983, 0.0778], ["In", 0.2502, 0.2497, 0.0771], ["Ga", 0.9982, 0.5027, 0.0768], ["In", 0.2467, 0.7551, 0.0763], ["Ga", 0.4975, 0.0022, 0.0766], ["In", 0.7495, 0.2493, 0.0767], ["Ga", 0.5026, 0.4973, 0.0783], ["In", 0.7526, 0.748, 0.0752], ["As", 0.1163, 0.3801, 0.0388], ["As", 0.3761, 0.1235, 0.0356], ["As", 0.113, 0.8845, 0.0348], ["As", 0.3879, 0.6241, 0.0408], ["As", 0.6103, 0.3694, 0.0375], ["As", 0.892, 0.1258, 0.0384], ["As", 0.6201, 0.8869, 0.038], ["As", 0.8882, 0.6196, 0.0348], ["Ga", 0.0129, 0.2496, 0.0007], ["In", 0.2108, 0.048, 0.994], ["Ga", 0.9835, 0.7653, 0.9965], ["In", 0.2714, 0.4801, 0.002], ["Ga", 0.4703, 0.2655, 0.9982], ["In", 0.7779, 0.988, 0.9984], ["Ga", 0.5235, 0.7356, 0.0055], ["In", 0.7329, 0.5077, 0.9988], ["La", 0.0558, 0.406, 0.8322], ["O", 0.074, 0.01, 0.4276], ["O", 0.9122, 0.2962, 0.9681], ["O", 0.4602, 0.7811, 0.9635], ["Ba", 0.0049, 0.7116, 0.7043], ["Ba", 0.3322, 0.0291, 0.7195], ["Ba", 0.5763, 0.2013, 0.8059], ["O", 0.0653, 0.447, 0.5029], ["O", 0.4646, 0.3585, 0.6514], ["Ba", 0.2007, 0.4962, 0.4486], ["O", 0.8273, 0.2634, 0.5559], ["O", 0.7969, 0.2421, 0.9003], ["O", 0.9623, 0.4942, 0.584], ["O", 0.2055, 0.8942, 0.558], ["O", 0.0107, 0.0734, 0.6079], ["La", 0.1743, 0.5541, 0.9029], ["O", 0.5343, 0.725, 0.504], ["Ba", 0.6837, 0.7397, 0.6938], ["Ba", 0.9876, 0.9485, 0.5326], ["Ba", 0.8359, 0.8968, 0.7808], ["O", 0.9646, 0.5053, 0.7307], ["O", 0.752, 0.2153, 0.6672], ["O", 0.0252, 0.7888, 0.4902], ["O", 0.5735, 0.5433, 0.4215], ["O", 0.2851, 0.0226, 0.6524], ["O", 0.0348, 0.3411, 0.6614], ["O", 0.1164, 0.1766, 0.971], ["O", 0.9704, 0.063, 0.8875], ["La", 0.5391, 0.6026, 0.7714], ["Ba", 0.719, 0.7802, 0.9373], ["O", 0.1496, 0.2589, 0.8715], ["O", 0.408, 0.5857, 0.7258], ["O", 0.4049, 0.5224, 0.4847], ["O", 0.2415, 0.5585, 0.5782], ["La", 0.2554, 0.772, 0.9645], ["O", 0.7054, 0.718, 0.7926], ["O", 0.6948, 0.5523, 0.7319], ["O", 0.1736, 0.5877, 0.6724], ["O", 0.0597, 0.736, 0.956], ["La", 0.5951, 0.5431, 0.5308], ["Ba", 0.0716, 0.6507, 0.539], ["O", 0.0796, 0.1519, 0.5237], ["O", 0.7274, 0.0446, 0.8221], ["O", 0.5073, 0.4219, 0.7905], ["O", 0.2565, 0.7112, 0.4347], ["Ba", 0.6647, 0.8414, 0.5412], ["O", 0.8659, 0.8504, 0.9804], ["O", 0.2698, 0.9684, 0.9496], ["O", 0.2099, 0.8124, 0.7237], ["O", 0.8845, 0.889, 0.4044], ["La", 0.8261, 0.6449, 0.5971], ["O", 0.6982, 0.4389, 0.9498], ["La", 0.7248, 0.2439, 0.9555], ["O", 0.6962, 0.4095, 0.4939], ["Ba", 0.033, 0.2068, 0.4601], ["O", 0.2001, 0.3043, 0.5954], ["O", 0.7178, 0.0266, 0.948], ["O", 0.2224, 0.9064, 0.8312], ["O", 0.8414, 0.64, 0.6576], ["Ba", 0.177, 0.7357, 0.7893], ["O", 0.4623, 0.1338, 0.6108], ["La", 0.4511, 0.9355, 0.6297], ["La", 0.4747, 0.6901, 0.4503], ["O", 0.6325, 0.6453, 0.9857], ["La", 0.1175, 0.4772, 0.6228], ["Ba", 0.3503, 0.0792, 0.553], ["Ba", 0.2962, 0.3929, 0.5386], ["Ba", 0.7824, 0.5652, 0.4498], ["O", 0.487, 0.9182, 0.5678], ["O", 0.3772, 0.4163, 0.402], ["O", 0.8823, 0.4014, 0.4112], ["Ba", 0.8284, 0.4378, 0.6849], ["La", 0.0218, 0.2248, 0.5745], ["O", 0.9468, 0.783, 0.5804], ["Ba", 0.7921, 0.4654, 0.8854], ["La", 0.3141, 0.2235, 0.6423], ["O", 0.354, 0.7642, 0.6276], ["O", 0.4486, 0.6917, 0.8214], ["O", 0.5066, 0.8942, 0.6872], ["La", 0.357, 0.8122, 0.8606], ["O", 0.5254, 0.2022, 0.9574], ["O", 0.2391, 0.2524, 0.4386], ["O", 0.4991, 0.4207, 0.5653], ["Ba", 0.1274, 0.8882, 0.6171], ["Ba", 0.491, 0.9878, 0.9419], ["O", 0.798, 0.5982, 0.5315], ["O", 0.7995, 0.8996, 0.7165], ["Ba", 0.4466, 0.5445, 0.6171], ["Ba", 0.6791, 0.1896, 0.5103], ["Ba", 0.0366, 0.8667, 0.8964], ["O", 0.9731, 0.7293, 0.7726], ["O", 0.2001, 0.3444, 0.7938], ["Ba", 0.3458, 0.0655, 0.4528], ["O", 0.7934, 0.1728, 0.4417], ["O", 0.6471, 0.6331, 0.8896], ["Ba", 0.9494, 0.145, 0.6669], ["O", 0.3992, 0.2396, 0.845], ["O", 0.3452, 0.4592, 0.8902], ["La", 0.3226, 0.7128, 0.6889], ["O", 0.7636, 0.9863, 0.501], ["La", 0.7777, 0.0448, 0.8783], ["O", 0.2379, 0.7453, 0.9034], ["O", 0.1768, 0.5596, 0.8392], ["Ba", 0.3396, 0.2603, 0.912], ["O", 0.688, 0.7682, 0.4337], ["O", 0.3782, 0.369, 0.9766], ["O", 0.6223, 0.6483, 0.5857], ["Ba", 0.2248, 0.1355, 0.8246], ["Ba", 0.3583, 0.7514, 0.5552], ["La", 0.7366, 0.9776, 0.4435], ["O", 0.4458, 0.1737, 0.5008], ["Ba", 0.497, 0.5461, 0.9347], ["Ba", 0.4962, 0.3509, 0.4567], ["O", 0.0096, 0.4413, 0.8934], ["Ba", 0.6541, 0.0579, 0.705], ["La", 0.0064, 0.2354, 0.913], ["O", 0.0155, 0.5981, 0.4219], ["La", 0.0594, 0.7909, 0.4365], ["La", 0.8471, 0.5741, 0.7751], ["La", 0.6473, 0.7684, 0.8492], ["O", 0.5236, 0.8972, 0.8808], ["La", 0.3506, 0.4273, 0.8285], ["Ba", 0.1555, 0.4086, 0.7217], ["O", 0.8721, 0.4543, 0.8212], ["O", 0.2918, 0.2389, 0.702], ["O", 0.2644, 0.5747, 0.9572], ["O", 0.815, 0.8461, 0.8783], ["Ba", 0.6213, 0.2709, 0.6123], ["O", 0.5129, 0.1442, 0.7456], ["O", 0.5584, 0.0514, 0.4252], ["Ba", 0.4738, 0.349, 0.7192], ["O", 0.4037, 0.8821, 0.4086], ["La", 0.8839, 0.4264, 0.5275]]}, "structure_after_r2scan": {"lattice_angstrom": [[11.782, 0.0, 0.0], [0.0, 11.782, 0.0], [0.0, 0.0, 38.182]], "sites_fractional": [["Ga", 0.9957, 0.9884, 0.386], ["In", 0.2679, 0.2786, 0.3851], ["Ga", 0.969, 0.5001, 0.3858], ["In", 0.2841, 0.7712, 0.3838], ["Ga", 0.4939, 0.9835, 0.3862], ["In", 0.7826, 0.2598, 0.395], ["Ga", 0.4949, 0.4874, 0.3818], ["In", 0.7596, 0.7707, 0.3826], ["As", 0.1086, 0.3828, 0.3496], ["As", 0.3836, 0.1258, 0.3496], ["As", 0.1177, 0.8663, 0.3476], ["As", 0.3959, 0.6289, 0.3451], ["As", 0.6226, 0.3558, 0.351], ["As", 0.8945, 0.1311, 0.3497], ["As", 0.6154, 0.8812, 0.3446], ["As", 0.8742, 0.6277, 0.3448], ["Ga", 0.0038, 0.2534, 0.3091], ["In", 0.2494, 0.0011, 0.3097], ["Ga", 0.0002, 0.748, 0.308], ["In", 0.2496, 0.5024, 0.3098], ["Ga", 0.5006, 0.2463, 0.3096], ["In", 0.7568, 0.0087, 0.3093], ["Ga", 0.5043, 0.7533, 0.3068], ["In", 0.7415, 0.4916, 0.3094], ["As", 0.1151, 0.125, 0.27], ["As", 0.385, 0.375, 0.27], ["As", 0.1151, 0.625, 0.27], ["As", 0.385, 0.875, 0.27], ["As", 0.6151, 0.125, 0.27], ["As", 0.885, 0.375, 0.27], ["As", 0.6151, 0.625, 0.27], ["As", 0.885, 0.875, 0.27], ["Ga", 0.0, 0.0, 0.2314], ["In", 0.25, 0.25, 0.2314], ["Ga", 0.0, 0.5, 0.2314], ["In", 0.25, 0.75, 0.2314], ["Ga", 0.5, 0.0, 0.2314], ["In", 0.75, 0.25, 0.2314], ["Ga", 0.5, 0.5, 0.2314], ["In", 0.75, 0.75, 0.2314], ["As", 0.1151, 0.375, 0.1929], ["As", 0.385, 0.125, 0.1929], ["As", 0.1151, 0.875, 0.1929], ["As", 0.385, 0.625, 0.1929], ["As", 0.6151, 0.375, 0.1929], ["As", 0.885, 0.125, 0.1929], ["As", 0.6151, 0.875, 0.1929], ["As", 0.885, 0.625, 0.1929], ["Ga", 0.0, 0.25, 0.1543], ["In", 0.25, 0.0, 0.1543], ["Ga", 0.0, 0.75, 0.1543], ["In", 0.25, 0.5, 0.1543], ["Ga", 0.5, 0.25, 0.1543], ["In", 0.75, 0.0, 0.1543], ["Ga", 0.5, 0.75, 0.1543], ["In", 0.75, 0.5, 0.1543], ["As", 0.1151, 0.125, 0.1157], ["As", 0.385, 0.375, 0.1157], ["As", 0.1151, 0.625, 0.1157], ["As", 0.385, 0.875, 0.1157], ["As", 0.6151, 0.125, 0.1157], ["As", 0.885, 0.375, 0.1157], ["As", 0.6151, 0.625, 0.1157], ["As", 0.885, 0.875, 0.1157], ["Ga", 0.0002, 0.9983, 0.0777], ["In", 0.2488, 0.2503, 0.077], ["Ga", 0.9972, 0.502, 0.0767], ["In", 0.248, 0.7537, 0.0764], ["Ga", 0.4938, 0.0038, 0.0767], ["In", 0.7485, 0.2513, 0.0769], ["Ga", 0.501, 0.4978, 0.0784], ["In", 0.7515, 0.75, 0.074], ["As", 0.1143, 0.3786, 0.0392], ["As", 0.3721, 0.1219, 0.0358], ["As", 0.1176, 0.8863, 0.0358], ["As", 0.3851, 0.62, 0.0407], ["As", 0.6076, 0.3702, 0.0379], ["As", 0.8885, 0.1252, 0.0395], ["As", 0.6107, 0.8869, 0.0383], ["As", 0.8865, 0.6173, 0.0352], ["Ga", 0.0097, 0.2459, 0.0019], ["In", 0.2112, 0.044, 0.992], ["Ga", 0.9804, 0.7744, 0.0003], ["In", 0.2683, 0.4768, 0.0015], ["Ga", 0.468, 0.2644, 0.9991], ["In", 0.7655, 0.9936, 0.9997], ["Ga", 0.5165, 0.734, 0.005], ["In", 0.7242, 0.5115, 0.9986], ["La", 0.0323, 0.4012, 0.8305], ["O", 0.0739, 0.005, 0.4272], ["O", 0.9086, 0.2993, 0.9702], ["O", 0.4386, 0.7719, 0.965], ["Ba", 0.9844, 0.7144, 0.7058], ["Ba", 0.3388, 0.0254, 0.7195], ["Ba", 0.5569, 0.1619, 0.8086], ["O", 0.0641, 0.434, 0.504], ["O", 0.4565, 0.3546, 0.6524], ["Ba", 0.1917, 0.489, 0.449], ["O", 0.8504, 0.2481, 0.544], ["O", 0.7937, 0.245, 0.9012], ["O", 0.9503, 0.4904, 0.5842], ["O", 0.196, 0.8744, 0.5569], ["O", 0.0137, 0.0665, 0.6023], ["La", 0.176, 0.5307, 0.8983], ["O", 0.5293, 0.7207, 0.5036], ["Ba", 0.6569, 0.7288, 0.6938], ["Ba", 0.9851, 0.942, 0.5334], ["Ba", 0.8311, 0.892, 0.7802], ["O", 0.9559, 0.5059, 0.7319], ["O", 0.7519, 0.216, 0.6648], ["O", 0.0173, 0.7806, 0.4905], ["O", 0.5654, 0.5395, 0.4218], ["O", 0.278, 0.0193, 0.6533], ["O", 0.0342, 0.3339, 0.6642], ["O", 0.1115, 0.1735, 0.9717], ["O", 0.9863, 0.0869, 0.8796], ["La", 0.5291, 0.6112, 0.7735], ["Ba", 0.7727, 0.7539, 0.9373], ["O", 0.158, 0.2964, 0.8792], ["O", 0.4469, 0.6386, 0.7198], ["O", 0.3924, 0.5205, 0.4843], ["O", 0.2369, 0.5553, 0.5803], ["La", 0.2371, 0.7631, 0.9609], ["O", 0.6984, 0.7185, 0.7943], ["O", 0.6855, 0.5423, 0.7358], ["O", 0.175, 0.5696, 0.6737], ["O", 0.0329, 0.7567, 0.9555], ["La", 0.59, 0.5417, 0.532], ["Ba", 0.0698, 0.6515, 0.5415], ["O", 0.1121, 0.1316, 0.5206], ["O", 0.7079, 0.0141, 0.8274], ["O", 0.4624, 0.4309, 0.7862], ["O", 0.249, 0.7083, 0.434], ["Ba", 0.6626, 0.8372, 0.5405], ["O", 0.848, 0.8465, 0.9925], ["O", 0.2658, 0.9643, 0.9471], ["O", 0.1917, 0.8075, 0.7247], ["O", 0.8832, 0.888, 0.4029], ["La", 0.8162, 0.6416, 0.5979], ["O", 0.6912, 0.4446, 0.9491], ["La", 0.721, 0.2483, 0.9559], ["O", 0.6873, 0.4089, 0.4943], ["Ba", 0.0277, 0.1986, 0.4615], ["O", 0.1914, 0.3043, 0.5959], ["O", 0.7278, 0.0318, 0.9473], ["O", 0.1916, 0.8997, 0.8364], ["O", 0.8225, 0.6274, 0.6585], ["Ba", 0.1655, 0.7346, 0.7901], ["O", 0.4436, 0.1356, 0.6092], ["La", 0.4437, 0.9397, 0.6285], ["La", 0.4604, 0.6816, 0.4513], ["O", 0.6311, 0.653, 0.9845], ["La", 0.1081, 0.4709, 0.623], ["Ba", 0.3398, 0.073, 0.5502], ["Ba", 0.2942, 0.3907, 0.54], ["Ba", 0.7709, 0.5638, 0.4497], ["O", 0.4836, 0.9159, 0.5667], ["O", 0.372, 0.4124, 0.4011], ["O", 0.8735, 0.4028, 0.4096], ["Ba", 0.8187, 0.4309, 0.6867], ["La", 0.0342, 0.2149, 0.5675], ["O", 0.9441, 0.7773, 0.5826], ["Ba", 0.7695, 0.4652, 0.882], ["La", 0.302, 0.2202, 0.6437], ["O", 0.3454, 0.7671, 0.6285], ["O", 0.4523, 0.731, 0.8203], ["O", 0.5178, 0.9181, 0.6838], ["La", 0.3501, 0.82, 0.8615], ["O", 0.5259, 0.1938, 0.9601], ["O", 0.2283, 0.2509, 0.4369], ["O", 0.4942, 0.4199, 0.5673], ["Ba", 0.1256, 0.8814, 0.6168], ["Ba", 0.4967, 0.9746, 0.9448], ["O", 0.787, 0.6009, 0.533], ["O", 0.7998, 0.8773, 0.7162], ["Ba", 0.4369, 0.5442, 0.6195], ["Ba", 0.6803, 0.186, 0.5072], ["Ba", 0.0477, 0.8759, 0.8921], ["O", 0.964, 0.7294, 0.7744], ["O", 0.1642, 0.3074, 0.7961], ["Ba", 0.329, 0.0632, 0.4528], ["O", 0.7912, 0.1708, 0.4413], ["O", 0.6462, 0.6517, 0.8896], ["Ba", 0.9482, 0.1426, 0.6606], ["O", 0.381, 0.211, 0.8451], ["O", 0.3569, 0.4538, 0.8874], ["La", 0.3036, 0.7127, 0.6878], ["O", 0.7613, 0.9812, 0.4993], ["La", 0.7885, 0.0486, 0.8802], ["O", 0.2293, 0.7289, 0.9017], ["O", 0.1678, 0.5416, 0.8344], ["Ba", 0.3482, 0.2559, 0.9131], ["O", 0.6915, 0.7647, 0.4323], ["O", 0.3787, 0.3683, 0.9768], ["O", 0.6122, 0.6471, 0.5865], ["Ba", 0.1787, 0.1234, 0.8352], ["Ba", 0.3593, 0.7442, 0.5564], ["La", 0.7312, 0.9722, 0.4424], ["O", 0.436, 0.1737, 0.4991], ["Ba", 0.4941, 0.5617, 0.932], ["Ba", 0.4878, 0.3453, 0.4572], ["O", 0.9859, 0.4478, 0.8909], ["Ba", 0.6677, 0.054, 0.7045], ["La", 0.0022, 0.2535, 0.9144], ["O", 0.0104, 0.5946, 0.4217], ["La", 0.0539, 0.7862, 0.437], ["La", 0.8338, 0.5729, 0.7753], ["La", 0.6436, 0.7941, 0.8492], ["O", 0.5107, 0.9074, 0.8817], ["La", 0.3263, 0.3938, 0.827], ["Ba", 0.139, 0.3935, 0.7214], ["O", 0.8482, 0.4423, 0.8194], ["O", 0.2923, 0.2332, 0.7039], ["O", 0.2393, 0.564, 0.9563], ["O", 0.8273, 0.8563, 0.881], ["Ba", 0.6024, 0.2707, 0.6128], ["O", 0.5212, 0.1378, 0.7454], ["O", 0.5539, 0.0499, 0.425], ["Ba", 0.4759, 0.3403, 0.7207], ["O", 0.3938, 0.8843, 0.4077], ["La", 0.8813, 0.4303, 0.5265]]}, "definitions": "The barrier for holes is the channel's valence edge less the insulator's, and that for electrons is the insulator's conduction edge less the channel's. By our own rule, the glass's valence edge passes over one filled level for every 20 anions, which in oxides usually puts it 0.2 to 0.7 eV under the highest, and with nitrogen can put it further. Its conduction edge passes over up to as many empty levels that are spread over fewer than ten atoms.", "run_times": ["r²SCAN and HSE06 on the channel's crystal in our DFT code (8 atoms): 279 s on 16 vCPUs (AMD EPYC).", "melt, quench and vibrations of the glass with PET-MAD, 6 runs (88 atoms): 822 to 1,468 s each on 4 vCPUs (AMD EPYC, Intel Xeon).", "r²SCAN relaxation of the glass in our DFT code, 6 runs (88 atoms): 167 to 626 s each on 16 vCPUs (AMD EPYC, Intel Xeon).", "levels of the glass in our DFT code, once with HSE06 and twice with dielectric-dependent PBE0, 6 runs (88 atoms): 311 to 459 s each on 16 vCPUs (AMD EPYC, Intel Xeon).", "melt and quench of the insulator on the channel with PET-MAD, 10 runs (221 atoms): 669 to 2,112 s each on 16 vCPUs (AMD EPYC, Intel Xeon).", "r²SCAN relaxation of the stack in our DFT code, 10 runs (221 atoms): 348 to 689 s each on 16 vCPUs (AMD EPYC, Intel Xeon)."]}